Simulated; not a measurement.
{"material": "amorphous Si₅₄Ca₂₇La₁₉ oxide", "family": "silicate glasses and oxynitrides", "design": {"base": "Si", "second": "Ca", "second_percent": 27, "third": "La", "third_percent": 19, "fourth": null, "fourth_percent": 0, "nitrogen": 0}, "nominal_atomic_percent": {"Ca": 10.25, "La": 7.21, "O": 62.05, "Si": 20.49}, "method": "One cell of this glass, which learned potentials quenched from the melt and DFT then relaxed. One cell's values scatter about the glass's. Springs kept the hot anions from pairing. So fast a quench leaves more disorder than a real glass has, and the composition may really crystallise or unmix. VASP then calculated the cells in r²SCAN+rVV10 at one k-point, without spin. A cell counts as relaxed if no force is over 0.15 eV/Å. A learned potential proposes how the ions follow a strain or a field, and directions in which it slides are pinned. That can leave one cell's modulus a fifth too high. The moduli are Voigt's averages, an upper bound. Neighbours are counted within 1.32 times the cation's usual distance to its three nearest anions, and their means are over the cations. The mean bond length averages each kind of bond's median. The formation energy is from the elements' crystals and molecules, whose runs had their own cutoff and k-meshes, with no correction. The electrons' responses are plain r²SCAN's. The spectrum is of independent electrons on a finer mesh, with the empty bands raised by HSE06's shift. Tauc's line is fitted where α is 30,000 to 200,000 per cm, and no gap is given where it ends well below the cells' lowest transitions. The index is at 633 nm, from ε∞ in a finite field, with that spectrum's dispersion.", "check_against_measurements": {"summary": "Against measurements on dense films and bulk glasses of oxides and oxynitrides, this method's mean error, and its root-mean-square error in a change, were: density 1% low and 5% (45 cases); Young's modulus 18% low and 21% (29 cases); index 1% high and 3% (34 cases); dielectric constant κ 3% low and 37% (76 cases); Tauc gap 13% low and 23% (31 cases, and 1 with no value). Over amorphous materials of all sorts, they were 1% high and 2% for 50 bond lengths, and 1% high and 13% for 53 coordination numbers. No formation energy or thermal conductivity was compared.", "properties": {"density": {"bar": "met", "least_change_taken_as_resolved": "12%"}, "Young's modulus": {"bar": "missed, with an error in a change of 21% (23% among films), against a bar of 11% and 64% for predicting no change", "least_change_taken_as_resolved": "26%"}, "refractive index": {"bar": "missed, with an error in a change of 4.1% among films, against a bar of 3.5% and 19% for predicting no change", "least_change_taken_as_resolved": "7%"}, "dielectric constant κ": {"bar": "missed, with an error in a change of 37% (45% among films), against a bar of 15% and 90% for predicting no change", "least_change_taken_as_resolved": "45%"}, "Tauc gap": {"bar": "missed, with an error in a change of 23%, against a bar of 9% and 39% for predicting no change", "least_change_taken_as_resolved": "26%"}, "mean bond length": {"bar": "missed, with an error in a change of 2.7% among films, against a bar of 2% and 22% for predicting no change", "least_change_taken_as_resolved": "4%"}, "mean coordination number": {"bar": "missed, with an error in a change of 13% (15% among films), against a bar of 10% and 69% for predicting no change", "least_change_taken_as_resolved": "17%"}}}, "atoms_in_the_cell": {"Ca": 11, "La": 6, "O": 62, "Si": 21}, "density_g_per_cm3": 3.511, "youngs_modulus_gpa": 79.66, "mean_coordination": 5.105, "mean_bond_length_angstrom": 2.09, "formation_energy_ev_per_atom": -3.263, "bulk_modulus_gpa": 60.599, "shear_modulus_gpa": 31.095, "failures": [], "structure_from_the_learned_potential": {"cubic_cell_side_angstrom": 11.089, "positions_angstrom": {"Ca": [[4.65, 3.101, 5.354], [4.606, 9.93, 10.082], [9.834, 5.281, 2.879], [9.906, 7.519, 10.912], [1.452, 6.646, 3.996], [3.095, 6.249, 6.822], [10.06, 4.22, 10.727], [5.113, 5.063, 9.21], [4.527, 8.994, 4.371], [0.73, 2.215, 2.34], [1.392, 3.613, 7.98]], "La": [[7.785, 9.98, 1.256], [8.82, 8.663, 5.517], [3.826, 4.472, 1.998], [10.363, 1.195, 6.102], [4.016, 0.396, 2.075], [6.267, 10.955, 6.978]], "O": [[8.68, 10.218, 7.573], [2.965, 6.808, 2.37], [1.153, 10.224, 5.78], [6.075, 10.559, 3.16], [1.56, 8.801, 1.263], [8.498, 2.473, 6.749], [0.241, 0.617, 3.862], [6.054, 0.39, 0.241], [10.06, 9.441, 1.285], [4.858, 0.67, 8.596], [0.805, 4.28, 3.544], [7.446, 4.617, 8.188], [3.033, 7.073, 10.896], [2.515, 2.466, 1.005], [10.35, 6.6, 4.881], [9.433, 5.002, 6.661], [4.17, 9.052, 1.179], [8.009, 1.11, 2.721], [0.67, 1.322, 10.691], [1.884, 8.779, 7.823], [0.832, 7.145, 9.508], [7.988, 8.552, 3.35], [2.829, 2.292, 9.402], [2.82, 2.598, 3.778], [2.806, 5.353, 8.971], [8.506, 5.455, 0.814], [4.492, 3.222, 7.659], [5.429, 4.378, 3.658], [5.157, 6.665, 7.518], [10.855, 7.058, 2.02], [3.086, 0.205, 10.983], [6.063, 1.382, 4.906], [10.568, 7.597, 7.181], [7.006, 7.445, 1.321], [2.891, 4.761, 5.13], [5.673, 5.179, 0.662], [5.172, 2.416, 1.628], [5.883, 9.088, 8.453], [0.342, 9.071, 3.611], [7.677, 6.006, 3.602], [9.454, 0.473, 9.743], [2.633, 8.019, 5.452], [10.531, 2.919, 9.043], [7.735, 7.233, 7.617], [2.659, 10.399, 3.602], [8.146, 10.918, 4.996], [1.042, 2.818, 5.831], [8.291, 9.236, 10.174], [5.383, 2.747, 10.084], [9.475, 5.992, 9.326], [6.948, 6.409, 9.952], [10.625, 9.254, 9.15], [6.439, 8.669, 5.996], [0.371, 0.767, 8.024], [3.85, 10.12, 6.395], [9.852, 2.965, 1.683], [5.471, 7.307, 3.509], [1.094, 5.066, 11.023], [7.559, 2.596, 0.596], [0.935, 5.53, 6.813], [7.054, 4.367, 5.624], [7.962, 3.59, 3.246]], "Si": [[10.784, 1.36, 9.352], [4.401, 2.166, 8.861], [2.452, 9.359, 6.377], [1.836, 3.607, 4.64], [6.038, 2.02, 0.338], [6.936, 7.376, 3.001], [7.048, 0.495, 3.986], [1.157, 10.42, 4.134], [2.989, 7.951, 1.225], [6.185, 7.884, 7.429], [8.343, 2.571, 2.03], [9.175, 10.063, 9.112], [10.616, 6.091, 6.39], [1.945, 6.083, 10.138], [8.02, 6.075, 8.744], [0.128, 8.628, 2.037], [0.461, 8.206, 8.355], [6.942, 4.602, 4.018], [7.031, 6.01, 0.476], [2.281, 1.563, 10.781], [8.143, 4.012, 6.808]]}}, "structure_relaxed_by_dft": {"cubic_cell_side_angstrom": 11.054, "positions_angstrom": {"Ca": [[4.627, 3.09, 5.332], [4.574, 9.884, 10.042], [9.808, 5.268, 2.88], [9.826, 7.5, 10.885], [1.45, 6.621, 3.976], [3.099, 6.219, 6.786], [10.082, 4.228, 10.71], [5.097, 5.055, 9.189], [4.505, 8.957, 4.352], [0.73, 2.199, 2.337], [1.398, 3.598, 7.949]], "La": [[7.755, 9.961, 1.245], [8.801, 8.616, 5.487], [3.789, 4.456, 1.994], [10.324, 1.185, 6.084], [4.004, 0.409, 2.077], [6.253, 10.929, 6.947]], "O": [[8.651, 10.171, 7.541], [2.958, 6.788, 2.358], [1.127, 10.181, 5.77], [6.054, 10.533, 3.157], [1.571, 8.78, 1.254], [8.451, 2.433, 6.75], [0.207, 0.609, 3.85], [6.036, 0.401, 0.228], [10.031, 9.417, 1.27], [4.835, 0.67, 8.563], [0.805, 4.268, 3.516], [7.418, 4.584, 8.178], [3.063, 7.074, 10.846], [2.511, 2.446, 1.01], [10.313, 6.572, 4.865], [9.412, 4.96, 6.644], [4.186, 9.041, 1.198], [7.984, 1.115, 2.693], [0.644, 1.315, 10.674], [1.885, 8.751, 7.82], [0.829, 7.113, 9.51], [7.967, 8.538, 3.325], [2.801, 2.277, 9.37], [2.813, 2.571, 3.76], [2.805, 5.341, 8.935], [8.476, 5.433, 0.814], [4.452, 3.227, 7.62], [5.407, 4.367, 3.645], [5.152, 6.625, 7.482], [10.826, 7.026, 1.992], [3.063, 0.188, 10.952], [6.061, 1.399, 4.892], [10.54, 7.567, 7.17], [6.975, 7.421, 1.313], [2.884, 4.755, 5.084], [5.634, 5.159, 0.64], [5.166, 2.42, 1.633], [5.857, 9.05, 8.422], [0.336, 9.024, 3.599], [7.658, 5.999, 3.603], [9.392, 0.475, 9.723], [2.617, 7.993, 5.441], [10.5, 2.924, 9.019], [7.722, 7.198, 7.571], [2.639, 10.374, 3.59], [8.143, 10.891, 4.975], [1.036, 2.816, 5.809], [8.245, 9.187, 10.14], [5.351, 2.755, 10.045], [9.464, 5.966, 9.289], [6.936, 6.398, 9.914], [10.589, 9.226, 9.143], [6.41, 8.646, 5.959], [0.358, 0.75, 8.011], [3.833, 10.108, 6.367], [9.837, 2.969, 1.676], [5.449, 7.281, 3.504], [1.159, 5.039, 11.034], [7.54, 2.614, 0.575], [0.945, 5.508, 6.792], [7.032, 4.352, 5.617], [7.948, 3.586, 3.24]], "Si": [[10.728, 1.358, 9.33], [4.372, 2.166, 8.822], [2.439, 9.334, 6.371], [1.83, 3.592, 4.615], [6.02, 2.032, 0.328], [6.912, 7.359, 2.991], [7.039, 0.504, 3.969], [1.134, 10.381, 4.124], [3.004, 7.938, 1.22], [6.169, 7.854, 7.392], [8.322, 2.581, 2.01], [9.137, 10.024, 9.087], [10.584, 6.062, 6.377], [1.966, 6.069, 10.119], [8.005, 6.047, 8.71], [0.136, 8.597, 2.015], [0.462, 8.174, 8.354], [6.919, 4.592, 4.014], [6.999, 5.986, 0.469], [2.259, 1.547, 10.749], [8.114, 3.979, 6.801]]}}, "run_times": ["melt and quench on the learned potential PET-MAD-S 1.6 (with VASP's single points, to correct its pressure), 6 runs (100 to 103 atoms): 8,041 to 8,543 s each on 4 vCPUs (AMD EPYC).", "r²SCAN+rVV10 relaxation in VASP, 6 runs (100 to 103 atoms): 540 to 758 s each on 16 vCPUs (AMD EPYC, Intel Xeon).", "r²SCAN response to a field in VASP, 4 runs (100 to 103 atoms): 1,873 to 4,536 s each on 16 vCPUs (AMD EPYC, Intel Xeon).", "r²SCAN+rVV10 force constants in VASP, 4 runs (100 to 103 atoms): 910 to 1,222 s each on 16 vCPUs (AMD EPYC, Intel Xeon).", "r²SCAN+rVV10 elastic constants in VASP, 6 runs (100 to 103 atoms): 1,227 to 2,300 s each on 16 vCPUs (AMD EPYC, Intel Xeon).", "HSE06 levels in VASP, 4 runs (100 to 103 atoms): 261 to 547 s each on 16 vCPUs (AMD EPYC, Intel Xeon).", "r²SCAN optical spectrum in VASP, 4 runs (100 to 103 atoms): 1,043 to 1,372 s each on 16 vCPUs (AMD EPYC)."]}